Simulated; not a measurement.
{"series": "on several surfaces: first AlMe₃ monomer binds at X–H and loses Me as CH₄; and in this step H₂O replaces the grafted group's Me with OH, releasing CH₄", "what_changes": "the surface", "about": "These values are gathered from the members' own records, and the series may have further members that aren't given here. A pair of members is compared in the methods that have both. The methods disagree on it if two put it in opposite orders, each by more than any stated margin, and it's otherwise too close to tell if one is within that margin. Signs are counted likewise. A percentage is null where the mean size is within the margin. Agreement between methods doesn't show that they're right.", "quantities": [{"quantity": "the barrier from the lowest earlier minimum on the surface to the saddle, in eV", "methods_and_checks": [{"for": ["amorphous HfO₂ with 6.7 OH per nm²", "amorphous InGaZnO₄ with 6.9 OH per nm²", "hydroxylated hexagonal La₂O₃(0001), with 10.0 OH per nm²", "hydroxylated α-Al₂O₃(0001), with 15.3 bridging OH per nm²"], "about": "Plane-wave PAW DFT on slabs in the DFT code, with no zero-point terms. A learned potential proposed the structures, r²SCAN+rVV10 converged them, and any other method is a single point on those. This sort of step missed our check against measurements. Against 4 measured apparent activation energies, of silanes with silica's OH and of water with Al–CH₃, with zero-point terms added, r²SCAN+rVV10 was off by 0.27 eV on average (31% of their mean size), and too low in 2. On the same structures the error was 0.26 eV (30%) in HSE06-D3(BJ), 0.28 eV (33%) in rev-vdW-DF2, 0.48 eV (56%) in RPBE. Of 5 differences over 0.3 eV between those cases, r²SCAN+rVV10 had the right sign in 3, and was off by 0.45 eV (55%) on average. One reference was measured in supercritical CO₂, and one is our slope through two measured rates. No barrier of a metal precursor, or on a nitride, was checked. As a rough test of energies, one molecule's ligand exchanges in r²SCAN+rVV10 released this share of a whole cycle's measured heat, which includes the film's condensation: 72% for Al₂O₃. RPBE has no dispersion term, so can put a state that dispersion binds, as it does a large adsorbed molecule, far too high. The methods' agreement is therefore also counted without it."}, {"for": ["α-cristobalite SiO₂(101) with 4.9 single silanols per nm²"], "about": "Plane-wave PAW DFT on slabs in the DFT code, with no zero-point terms. A learned potential proposed the structures, r²SCAN+rVV10 converged them, and any other method is a single point on those. This sort of step missed our check against measurements. Against 4 measured apparent activation energies, of silanes with silica's OH and of water with Al–CH₃, with zero-point terms added, r²SCAN+rVV10 was off by 0.27 eV on average (31% of their mean size), and too low in 2. On the same structures the error was 0.26 eV (30%) in HSE06-D3(BJ), 0.28 eV (33%) in rev-vdW-DF2, 0.48 eV (56%) in RPBE. Of 5 differences over 0.3 eV between those cases, r²SCAN+rVV10 had the right sign in 3, and was off by 0.45 eV (55%) on average. One reference was measured in supercritical CO₂, and one is our slope through two measured rates. No barrier of a metal precursor, or on a nitride, was checked. As a rough test of energies, one molecule's ligand exchanges in r²SCAN+rVV10 released this share of a whole cycle's measured heat, which includes the film's condensation: 72% for Al₂O₃. RPBE has no dispersion term, so can put a state that dispersion binds, as it does a large adsorbed molecule, far too high. The methods' agreement is therefore also counted without it. A value “on a cluster” is a hybrid's on the slab, corrected to the named method on a cluster that is cut from it, and so isn't independent of that hybrid's."}], "members": [{"member": "amorphous HfO₂ with 6.7 OH per nm²", "note": "Its own record lists a doubt. It counts from the gas bound at another site. It lies at whichever site of one amorphous patch its own search chose, so a difference from another member can be that of their sites.", "r²SCAN+rVV10": 0.91, "HSE06-D3(BJ)": 0.92, "rev-vdW-DF2": 0.78, "RPBE": 0.59, "ωB97M-V": 1.03}, {"member": "amorphous InGaZnO₄ with 6.9 OH per nm²", "note": "Its own record lists a doubt. It counts from the gas bound at another site. It lies at whichever site of one amorphous patch its own search chose, so a difference from another member can be that of their sites.", "r²SCAN+rVV10": 0.81, "HSE06-D3(BJ)": 0.91, "rev-vdW-DF2": 0.84, "RPBE": 1.12, "ωB97M-V": 0.97}, {"member": "hydroxylated hexagonal La₂O₃(0001), with 10.0 OH per nm²", "note": "Its own record lists a doubt. It counts from the gas bound at another site.", "r²SCAN+rVV10": 1.13, "HSE06-D3(BJ)": 1.24, "rev-vdW-DF2": 1.15, "RPBE": 1.2, "ωB97M-V": 1.19}, {"member": "hydroxylated α-Al₂O₃(0001), with 15.3 bridging OH per nm²", "r²SCAN+rVV10": 0.51, "HSE06-D3(BJ)": 0.62, "rev-vdW-DF2": 0.58, "RPBE": 0.74, "ωB97M-V": 0.63}, {"member": "α-cristobalite SiO₂(101) with 4.9 single silanols per nm²", "note": "Its own record lists a doubt.", "r²SCAN+rVV10": 0.72, "CCSD(T) on a cluster": 1.02, "HSE06-D3(BJ)": 0.85, "rev-vdW-DF2": 0.71, "RPBE": 0.9, "ωB97M-V": 0.99}], "agreement": {"margin": 0.03, "all methods but RPBE and CCSD(T) on a cluster": {"on_each_member's_sign": {"agree": 5, "disagree": 0}, "on_each_pair's_order": {"agree": 8, "disagree": 1, "too_close_to_tell": 1}}, "all methods": {"on_each_member's_sign": {"agree": 5, "disagree": 0}, "on_each_pair's_order": {"agree": 6, "disagree": 3, "too_close_to_tell": 1}}, "HSE06-D3(BJ) against r²SCAN+rVV10": {"on_each_member's_sign": {"agree": 5, "disagree": 0}, "on_each_pair's_order": {"agree": 9, "disagree": 0, "too_close_to_tell": 1}, "mean_difference": 0.092, "mean_absolute_difference_as_percent_of_the_mean_size": 11.3, "mean_absolute_difference_in_changes_between_members_as_percent_of_their_mean_size": 17.5}, "rev-vdW-DF2 against r²SCAN+rVV10": {"on_each_member's_sign": {"agree": 5, "disagree": 0}, "on_each_pair's_order": {"agree": 9, "disagree": 1}, "mean_difference": -0.004, "mean_absolute_difference_as_percent_of_the_mean_size": 6.4, "mean_absolute_difference_in_changes_between_members_as_percent_of_their_mean_size": 30.8}, "ωB97M-V against r²SCAN+rVV10": {"on_each_member's_sign": {"agree": 5, "disagree": 0}, "on_each_pair's_order": {"agree": 9, "disagree": 0, "too_close_to_tell": 1}, "mean_difference": 0.146, "mean_absolute_difference_as_percent_of_the_mean_size": 17.9, "mean_absolute_difference_in_changes_between_members_as_percent_of_their_mean_size": 32.2}, "RPBE against r²SCAN+rVV10": {"on_each_member's_sign": {"agree": 5, "disagree": 0}, "on_each_pair's_order": {"agree": 7, "disagree": 3}, "mean_difference": 0.094, "mean_absolute_difference_as_percent_of_the_mean_size": 27.2, "mean_absolute_difference_in_changes_between_members_as_percent_of_their_mean_size": 99.3}}}, {"quantity": "the largest rise on the whole way from the reactants to the products, any desorption included, in eV", "methods_and_checks": [{"for": ["amorphous HfO₂ with 6.7 OH per nm²", "amorphous InGaZnO₄ with 6.9 OH per nm²", "hydroxylated hexagonal La₂O₃(0001), with 10.0 OH per nm²", "hydroxylated α-Al₂O₃(0001), with 15.3 bridging OH per nm²"], "about": "Plane-wave PAW DFT on slabs in the DFT code, with no zero-point terms. A learned potential proposed the structures, r²SCAN+rVV10 converged them, and any other method is a single point on those. This sort of step missed our check against measurements. Against 4 measured apparent activation energies, of silanes with silica's OH and of water with Al–CH₃, with zero-point terms added, r²SCAN+rVV10 was off by 0.27 eV on average (31% of their mean size), and too low in 2. On the same structures the error was 0.26 eV (30%) in HSE06-D3(BJ), 0.28 eV (33%) in rev-vdW-DF2, 0.48 eV (56%) in RPBE. Of 5 differences over 0.3 eV between those cases, r²SCAN+rVV10 had the right sign in 3, and was off by 0.45 eV (55%) on average. One reference was measured in supercritical CO₂, and one is our slope through two measured rates. No barrier of a metal precursor, or on a nitride, was checked. As a rough test of energies, one molecule's ligand exchanges in r²SCAN+rVV10 released this share of a whole cycle's measured heat, which includes the film's condensation: 72% for Al₂O₃. RPBE has no dispersion term, so can put a state that dispersion binds, as it does a large adsorbed molecule, far too high. The methods' agreement is therefore also counted without it."}, {"for": ["α-cristobalite SiO₂(101) with 4.9 single silanols per nm²"], "about": "Plane-wave PAW DFT on slabs in the DFT code, with no zero-point terms. A learned potential proposed the structures, r²SCAN+rVV10 converged them, and any other method is a single point on those. This sort of step missed our check against measurements. Against 4 measured apparent activation energies, of silanes with silica's OH and of water with Al–CH₃, with zero-point terms added, r²SCAN+rVV10 was off by 0.27 eV on average (31% of their mean size), and too low in 2. On the same structures the error was 0.26 eV (30%) in HSE06-D3(BJ), 0.28 eV (33%) in rev-vdW-DF2, 0.48 eV (56%) in RPBE. Of 5 differences over 0.3 eV between those cases, r²SCAN+rVV10 had the right sign in 3, and was off by 0.45 eV (55%) on average. One reference was measured in supercritical CO₂, and one is our slope through two measured rates. No barrier of a metal precursor, or on a nitride, was checked. As a rough test of energies, one molecule's ligand exchanges in r²SCAN+rVV10 released this share of a whole cycle's measured heat, which includes the film's condensation: 72% for Al₂O₃. RPBE has no dispersion term, so can put a state that dispersion binds, as it does a large adsorbed molecule, far too high. The methods' agreement is therefore also counted without it. A value “on a cluster” is a hybrid's on the slab, corrected to the named method on a cluster that is cut from it, and so isn't independent of that hybrid's."}], "members": [{"member": "amorphous HfO₂ with 6.7 OH per nm²", "note": "Its own record lists a doubt. It counts from the gas bound at another site. It lies at whichever site of one amorphous patch its own search chose, so a difference from another member can be that of their sites.", "r²SCAN+rVV10": 0.91, "HSE06-D3(BJ)": 0.92, "rev-vdW-DF2": 0.78, "RPBE": 0.64, "ωB97M-V": 1.03}, {"member": "amorphous InGaZnO₄ with 6.9 OH per nm²", "note": "Its own record lists a doubt. It counts from the gas bound at another site. It lies at whichever site of one amorphous patch its own search chose, so a difference from another member can be that of their sites.", "r²SCAN+rVV10": 0.81, "HSE06-D3(BJ)": 0.91, "rev-vdW-DF2": 0.84, "RPBE": 1.12, "ωB97M-V": 0.97}, {"member": "hydroxylated hexagonal La₂O₃(0001), with 10.0 OH per nm²", "note": "Its own record lists a doubt. It counts from the gas bound at another site.", "r²SCAN+rVV10": 1.13, "HSE06-D3(BJ)": 1.24, "rev-vdW-DF2": 1.15, "RPBE": 1.2, "ωB97M-V": 1.19}, {"member": "hydroxylated α-Al₂O₃(0001), with 15.3 bridging OH per nm²", "r²SCAN+rVV10": 0.51, "HSE06-D3(BJ)": 0.62, "rev-vdW-DF2": 0.58, "RPBE": 0.74, "ωB97M-V": 0.63}, {"member": "α-cristobalite SiO₂(101) with 4.9 single silanols per nm²", "note": "Its own record lists a doubt.", "r²SCAN+rVV10": 0.72, "CCSD(T) on a cluster": 1.02, "HSE06-D3(BJ)": 0.85, "rev-vdW-DF2": 0.71, "RPBE": 0.9, "ωB97M-V": 0.99}], "agreement": {"margin": 0.03, "all methods but RPBE and CCSD(T) on a cluster": {"on_each_member's_sign": {"agree": 5, "disagree": 0}, "on_each_pair's_order": {"agree": 8, "disagree": 1, "too_close_to_tell": 1}}, "all methods": {"on_each_member's_sign": {"agree": 5, "disagree": 0}, "on_each_pair's_order": {"agree": 6, "disagree": 3, "too_close_to_tell": 1}}, "HSE06-D3(BJ) against r²SCAN+rVV10": {"on_each_member's_sign": {"agree": 5, "disagree": 0}, "on_each_pair's_order": {"agree": 9, "disagree": 0, "too_close_to_tell": 1}, "mean_difference": 0.092, "mean_absolute_difference_as_percent_of_the_mean_size": 11.3, "mean_absolute_difference_in_changes_between_members_as_percent_of_their_mean_size": 17.5}, "rev-vdW-DF2 against r²SCAN+rVV10": {"on_each_member's_sign": {"agree": 5, "disagree": 0}, "on_each_pair's_order": {"agree": 9, "disagree": 1}, "mean_difference": -0.004, "mean_absolute_difference_as_percent_of_the_mean_size": 6.4, "mean_absolute_difference_in_changes_between_members_as_percent_of_their_mean_size": 30.8}, "ωB97M-V against r²SCAN+rVV10": {"on_each_member's_sign": {"agree": 5, "disagree": 0}, "on_each_pair's_order": {"agree": 9, "disagree": 0, "too_close_to_tell": 1}, "mean_difference": 0.146, "mean_absolute_difference_as_percent_of_the_mean_size": 17.9, "mean_absolute_difference_in_changes_between_members_as_percent_of_their_mean_size": 32.2}, "RPBE against r²SCAN+rVV10": {"on_each_member's_sign": {"agree": 5, "disagree": 0}, "on_each_pair's_order": {"agree": 7, "disagree": 3}, "mean_difference": 0.104, "mean_absolute_difference_as_percent_of_the_mean_size": 26.0, "mean_absolute_difference_in_changes_between_members_as_percent_of_their_mean_size": 92.3}}}, {"quantity": "the saddle's energy from the gas, in eV", "methods_and_checks": [{"for": ["amorphous HfO₂ with 6.7 OH per nm²", "amorphous InGaZnO₄ with 6.9 OH per nm²", "hydroxylated hexagonal La₂O₃(0001), with 10.0 OH per nm²", "hydroxylated α-Al₂O₃(0001), with 15.3 bridging OH per nm²"], "about": "Plane-wave PAW DFT on slabs in the DFT code, with no zero-point terms. A learned potential proposed the structures, r²SCAN+rVV10 converged them, and any other method is a single point on those. This sort of step missed our check against measurements. Against 4 measured apparent activation energies, of silanes with silica's OH and of water with Al–CH₃, with zero-point terms added, r²SCAN+rVV10 was off by 0.27 eV on average (31% of their mean size), and too low in 2. On the same structures the error was 0.26 eV (30%) in HSE06-D3(BJ), 0.28 eV (33%) in rev-vdW-DF2, 0.48 eV (56%) in RPBE. Of 5 differences over 0.3 eV between those cases, r²SCAN+rVV10 had the right sign in 3, and was off by 0.45 eV (55%) on average. One reference was measured in supercritical CO₂, and one is our slope through two measured rates. No barrier of a metal precursor, or on a nitride, was checked. As a rough test of energies, one molecule's ligand exchanges in r²SCAN+rVV10 released this share of a whole cycle's measured heat, which includes the film's condensation: 72% for Al₂O₃. RPBE has no dispersion term, so can put a state that dispersion binds, as it does a large adsorbed molecule, far too high. The methods' agreement is therefore also counted without it."}, {"for": ["α-cristobalite SiO₂(101) with 4.9 single silanols per nm²"], "about": "Plane-wave PAW DFT on slabs in the DFT code, with no zero-point terms. A learned potential proposed the structures, r²SCAN+rVV10 converged them, and any other method is a single point on those. This sort of step missed our check against measurements. Against 4 measured apparent activation energies, of silanes with silica's OH and of water with Al–CH₃, with zero-point terms added, r²SCAN+rVV10 was off by 0.27 eV on average (31% of their mean size), and too low in 2. On the same structures the error was 0.26 eV (30%) in HSE06-D3(BJ), 0.28 eV (33%) in rev-vdW-DF2, 0.48 eV (56%) in RPBE. Of 5 differences over 0.3 eV between those cases, r²SCAN+rVV10 had the right sign in 3, and was off by 0.45 eV (55%) on average. One reference was measured in supercritical CO₂, and one is our slope through two measured rates. No barrier of a metal precursor, or on a nitride, was checked. As a rough test of energies, one molecule's ligand exchanges in r²SCAN+rVV10 released this share of a whole cycle's measured heat, which includes the film's condensation: 72% for Al₂O₃. RPBE has no dispersion term, so can put a state that dispersion binds, as it does a large adsorbed molecule, far too high. The methods' agreement is therefore also counted without it. A value “on a cluster” is a hybrid's on the slab, corrected to the named method on a cluster that is cut from it, and so isn't independent of that hybrid's."}], "members": [{"member": "amorphous HfO₂ with 6.7 OH per nm²", "note": "Its own record lists a doubt. It lies at whichever site of one amorphous patch its own search chose, so a difference from another member can be that of their sites.", "r²SCAN+rVV10": 0.09, "HSE06-D3(BJ)": 0.22, "rev-vdW-DF2": 0.17, "RPBE": 0.64, "ωB97M-V": 0.3}, {"member": "amorphous InGaZnO₄ with 6.9 OH per nm²", "note": "Its own record lists a doubt. It lies at whichever site of one amorphous patch its own search chose, so a difference from another member can be that of their sites.", "r²SCAN+rVV10": -0.12, "HSE06-D3(BJ)": 0.14, "rev-vdW-DF2": 0.06, "RPBE": 0.85, "ωB97M-V": 0.17}, {"member": "hydroxylated hexagonal La₂O₃(0001), with 10.0 OH per nm²", "note": "Its own record lists a doubt.", "r²SCAN+rVV10": 0.07, "HSE06-D3(BJ)": 0.22, "rev-vdW-DF2": 0.22, "RPBE": 0.82, "ωB97M-V": 0.22}, {"member": "hydroxylated α-Al₂O₃(0001), with 15.3 bridging OH per nm²", "r²SCAN+rVV10": -0.2, "HSE06-D3(BJ)": -0.05, "rev-vdW-DF2": -0.08, "RPBE": 0.47, "ωB97M-V": -0.02}, {"member": "α-cristobalite SiO₂(101) with 4.9 single silanols per nm²", "note": "Its own record lists a doubt.", "r²SCAN+rVV10": -0.22, "CCSD(T) on a cluster": 0.13, "HSE06-D3(BJ)": -0.1, "rev-vdW-DF2": -0.18, "RPBE": 0.17, "ωB97M-V": 0.1}], "agreement": {"margin": 0.03, "all methods but RPBE and CCSD(T) on a cluster": {"on_each_member's_sign": {"agree": 2, "disagree": 2, "too_close_to_tell": 1}, "on_each_pair's_order": {"agree": 8, "disagree": 2}}, "all methods": {"on_each_member's_sign": {"agree": 2, "disagree": 3}, "on_each_pair's_order": {"agree": 6, "disagree": 3, "too_close_to_tell": 1}}, "HSE06-D3(BJ) against r²SCAN+rVV10": {"on_each_member's_sign": {"agree": 4, "disagree": 1}, "on_each_pair's_order": {"agree": 8, "disagree": 0, "too_close_to_tell": 2}, "mean_difference": 0.162, "mean_absolute_difference_as_percent_of_the_mean_size": 115.7, "mean_absolute_difference_in_changes_between_members_as_percent_of_their_mean_size": 33.7}, "rev-vdW-DF2 against r²SCAN+rVV10": {"on_each_member's_sign": {"agree": 4, "disagree": 1}, "on_each_pair's_order": {"agree": 8, "disagree": 0, "too_close_to_tell": 2}, "mean_difference": 0.114, "mean_absolute_difference_as_percent_of_the_mean_size": 81.4, "mean_absolute_difference_in_changes_between_members_as_percent_of_their_mean_size": 39.3}, "ωB97M-V against r²SCAN+rVV10": {"on_each_member's_sign": {"agree": 2, "disagree": 2, "too_close_to_tell": 1}, "on_each_pair's_order": {"agree": 8, "disagree": 0, "too_close_to_tell": 2}, "mean_difference": 0.23, "mean_absolute_difference_as_percent_of_the_mean_size": 164.3, "mean_absolute_difference_in_changes_between_members_as_percent_of_their_mean_size": 50.6}, "RPBE against r²SCAN+rVV10": {"on_each_member's_sign": {"agree": 2, "disagree": 3}, "on_each_pair's_order": {"agree": 6, "disagree": 1, "too_close_to_tell": 3}, "mean_difference": 0.666, "mean_absolute_difference_as_percent_of_the_mean_size": 475.7, "mean_absolute_difference_in_changes_between_members_as_percent_of_their_mean_size": 152.8}}}, {"quantity": "the adsorption energy, in eV", "methods_and_checks": [{"for": ["amorphous HfO₂ with 6.7 OH per nm²", "amorphous InGaZnO₄ with 6.9 OH per nm²", "hydroxylated hexagonal La₂O₃(0001), with 10.0 OH per nm²", "hydroxylated α-Al₂O₃(0001), with 15.3 bridging OH per nm²"], "about": "Plane-wave PAW DFT on slabs in the DFT code, with no zero-point terms. A learned potential proposed the structures, r²SCAN+rVV10 converged them, and any other method is a single point on those. This sort of step missed our check against measurements. Against 4 measured apparent activation energies, of silanes with silica's OH and of water with Al–CH₃, with zero-point terms added, r²SCAN+rVV10 was off by 0.27 eV on average (31% of their mean size), and too low in 2. On the same structures the error was 0.26 eV (30%) in HSE06-D3(BJ), 0.28 eV (33%) in rev-vdW-DF2, 0.48 eV (56%) in RPBE. Of 5 differences over 0.3 eV between those cases, r²SCAN+rVV10 had the right sign in 3, and was off by 0.45 eV (55%) on average. One reference was measured in supercritical CO₂, and one is our slope through two measured rates. No barrier of a metal precursor, or on a nitride, was checked. As a rough test of energies, one molecule's ligand exchanges in r²SCAN+rVV10 released this share of a whole cycle's measured heat, which includes the film's condensation: 72% for Al₂O₃. RPBE has no dispersion term, so can put a state that dispersion binds, as it does a large adsorbed molecule, far too high. The methods' agreement is therefore also counted without it."}, {"for": ["α-cristobalite SiO₂(101) with 4.9 single silanols per nm²"], "about": "Plane-wave PAW DFT on slabs in the DFT code, with no zero-point terms. A learned potential proposed the structures, r²SCAN+rVV10 converged them, and any other method is a single point on those. This sort of step missed our check against measurements. Against 4 measured apparent activation energies, of silanes with silica's OH and of water with Al–CH₃, with zero-point terms added, r²SCAN+rVV10 was off by 0.27 eV on average (31% of their mean size), and too low in 2. On the same structures the error was 0.26 eV (30%) in HSE06-D3(BJ), 0.28 eV (33%) in rev-vdW-DF2, 0.48 eV (56%) in RPBE. Of 5 differences over 0.3 eV between those cases, r²SCAN+rVV10 had the right sign in 3, and was off by 0.45 eV (55%) on average. One reference was measured in supercritical CO₂, and one is our slope through two measured rates. No barrier of a metal precursor, or on a nitride, was checked. As a rough test of energies, one molecule's ligand exchanges in r²SCAN+rVV10 released this share of a whole cycle's measured heat, which includes the film's condensation: 72% for Al₂O₃. RPBE has no dispersion term, so can put a state that dispersion binds, as it does a large adsorbed molecule, far too high. The methods' agreement is therefore also counted without it. A value “on a cluster” is a hybrid's on the slab, corrected to the named method on a cluster that is cut from it, and so isn't independent of that hybrid's."}], "members": [{"member": "amorphous HfO₂ with 6.7 OH per nm²", "note": "Its own record lists a doubt. It lies at whichever site of one amorphous patch its own search chose, so a difference from another member can be that of their sites.", "r²SCAN+rVV10": -0.82, "HSE06-D3(BJ)": -0.7, "rev-vdW-DF2": -0.61, "RPBE": 0.05, "ωB97M-V": -0.73}, {"member": "amorphous InGaZnO₄ with 6.9 OH per nm²", "note": "Its own record lists a doubt. It lies at whichever site of one amorphous patch its own search chose, so a difference from another member can be that of their sites.", "r²SCAN+rVV10": -0.93, "HSE06-D3(BJ)": -0.77, "rev-vdW-DF2": -0.77, "RPBE": -0.27, "ωB97M-V": -0.8}, {"member": "hydroxylated hexagonal La₂O₃(0001), with 10.0 OH per nm²", "note": "Its own record lists a doubt. In its adsorbed state a bond of the surface's own has already changed.", "r²SCAN+rVV10": -1.06, "HSE06-D3(BJ)": -1.03, "rev-vdW-DF2": -0.92, "RPBE": -0.38, "ωB97M-V": -0.96}, {"member": "hydroxylated α-Al₂O₃(0001), with 15.3 bridging OH per nm²", "r²SCAN+rVV10": -0.71, "HSE06-D3(BJ)": -0.67, "rev-vdW-DF2": -0.66, "RPBE": -0.27, "ωB97M-V": -0.65}, {"member": "α-cristobalite SiO₂(101) with 4.9 single silanols per nm²", "note": "Its own record lists a doubt. In its adsorbed state a bond of the surface's own has already changed.", "r²SCAN+rVV10": -0.94, "CCSD(T) on a cluster": -0.89, "HSE06-D3(BJ)": -0.95, "rev-vdW-DF2": -0.89, "RPBE": -0.72, "ωB97M-V": -0.89}], "agreement": {"margin": 0.03, "all methods but RPBE and CCSD(T) on a cluster": {"on_each_member's_sign": {"agree": 5, "disagree": 0}, "on_each_pair's_order": {"agree": 7, "disagree": 1, "too_close_to_tell": 2}}, "all methods": {"on_each_member's_sign": {"agree": 4, "disagree": 1}, "on_each_pair's_order": {"agree": 6, "disagree": 2, "too_close_to_tell": 2}}, "HSE06-D3(BJ) against r²SCAN+rVV10": {"on_each_member's_sign": {"agree": 5, "disagree": 0}, "on_each_pair's_order": {"agree": 8, "disagree": 0, "too_close_to_tell": 2}, "mean_difference": 0.068, "mean_absolute_difference_as_percent_of_the_mean_size": 8.1, "mean_absolute_difference_in_changes_between_members_as_percent_of_their_mean_size": 52.4}, "rev-vdW-DF2 against r²SCAN+rVV10": {"on_each_member's_sign": {"agree": 5, "disagree": 0}, "on_each_pair's_order": {"agree": 7, "disagree": 1, "too_close_to_tell": 2}, "mean_difference": 0.122, "mean_absolute_difference_as_percent_of_the_mean_size": 13.7, "mean_absolute_difference_in_changes_between_members_as_percent_of_their_mean_size": 52.4}, "ωB97M-V against r²SCAN+rVV10": {"on_each_member's_sign": {"agree": 5, "disagree": 0}, "on_each_pair's_order": {"agree": 9, "disagree": 0, "too_close_to_tell": 1}, "mean_difference": 0.086, "mean_absolute_difference_as_percent_of_the_mean_size": 9.6, "mean_absolute_difference_in_changes_between_members_as_percent_of_their_mean_size": 24.4}, "RPBE against r²SCAN+rVV10": {"on_each_member's_sign": {"agree": 4, "disagree": 1}, "on_each_pair's_order": {"agree": 6, "disagree": 2, "too_close_to_tell": 2}, "mean_difference": 0.574, "mean_absolute_difference_as_percent_of_the_mean_size": 64.3, "mean_absolute_difference_in_changes_between_members_as_percent_of_their_mean_size": 187.8}}}, {"quantity": "the reaction energy, in eV", "methods_and_checks": [{"for": ["amorphous HfO₂ with 6.7 OH per nm²", "amorphous InGaZnO₄ with 6.9 OH per nm²", "hydroxylated hexagonal La₂O₃(0001), with 10.0 OH per nm²", "hydroxylated α-Al₂O₃(0001), with 15.3 bridging OH per nm²"], "about": "Plane-wave PAW DFT on slabs in the DFT code, with no zero-point terms. A learned potential proposed the structures, r²SCAN+rVV10 converged them, and any other method is a single point on those. This sort of step missed our check against measurements. Against 4 measured apparent activation energies, of silanes with silica's OH and of water with Al–CH₃, with zero-point terms added, r²SCAN+rVV10 was off by 0.27 eV on average (31% of their mean size), and too low in 2. On the same structures the error was 0.26 eV (30%) in HSE06-D3(BJ), 0.28 eV (33%) in rev-vdW-DF2, 0.48 eV (56%) in RPBE. Of 5 differences over 0.3 eV between those cases, r²SCAN+rVV10 had the right sign in 3, and was off by 0.45 eV (55%) on average. One reference was measured in supercritical CO₂, and one is our slope through two measured rates. No barrier of a metal precursor, or on a nitride, was checked. As a rough test of energies, one molecule's ligand exchanges in r²SCAN+rVV10 released this share of a whole cycle's measured heat, which includes the film's condensation: 72% for Al₂O₃. RPBE has no dispersion term, so can put a state that dispersion binds, as it does a large adsorbed molecule, far too high. The methods' agreement is therefore also counted without it."}, {"for": ["α-cristobalite SiO₂(101) with 4.9 single silanols per nm²"], "about": "Plane-wave PAW DFT on slabs in the DFT code, with no zero-point terms. A learned potential proposed the structures, r²SCAN+rVV10 converged them, and any other method is a single point on those. This sort of step missed our check against measurements. Against 4 measured apparent activation energies, of silanes with silica's OH and of water with Al–CH₃, with zero-point terms added, r²SCAN+rVV10 was off by 0.27 eV on average (31% of their mean size), and too low in 2. On the same structures the error was 0.26 eV (30%) in HSE06-D3(BJ), 0.28 eV (33%) in rev-vdW-DF2, 0.48 eV (56%) in RPBE. Of 5 differences over 0.3 eV between those cases, r²SCAN+rVV10 had the right sign in 3, and was off by 0.45 eV (55%) on average. One reference was measured in supercritical CO₂, and one is our slope through two measured rates. No barrier of a metal precursor, or on a nitride, was checked. As a rough test of energies, one molecule's ligand exchanges in r²SCAN+rVV10 released this share of a whole cycle's measured heat, which includes the film's condensation: 72% for Al₂O₃. RPBE has no dispersion term, so can put a state that dispersion binds, as it does a large adsorbed molecule, far too high. The methods' agreement is therefore also counted without it. A value “on a cluster” is a hybrid's on the slab, corrected to the named method on a cluster that is cut from it, and so isn't independent of that hybrid's."}], "members": [{"member": "amorphous HfO₂ with 6.7 OH per nm²", "note": "Its own record lists a doubt. It lies at whichever site of one amorphous patch its own search chose, so a difference from another member can be that of their sites.", "r²SCAN+rVV10": -2.17, "HSE06-D3(BJ)": -1.98, "rev-vdW-DF2": -2.0, "RPBE": -1.42, "ωB97M-V": -2.14}, {"member": "amorphous InGaZnO₄ with 6.9 OH per nm²", "note": "Its own record lists a doubt. It lies at whichever site of one amorphous patch its own search chose, so a difference from another member can be that of their sites.", "r²SCAN+rVV10": -1.79, "HSE06-D3(BJ)": -1.64, "rev-vdW-DF2": -1.72, "RPBE": -1.62, "ωB97M-V": -1.69}, {"member": "hydroxylated hexagonal La₂O₃(0001), with 10.0 OH per nm²", "note": "Its own record lists a doubt.", "r²SCAN+rVV10": -1.98, "HSE06-D3(BJ)": -1.82, "rev-vdW-DF2": -1.89, "RPBE": -1.84, "ωB97M-V": -1.92}, {"member": "hydroxylated α-Al₂O₃(0001), with 15.3 bridging OH per nm²", "r²SCAN+rVV10": -1.84, "HSE06-D3(BJ)": -1.72, "rev-vdW-DF2": -1.77, "RPBE": -1.72, "ωB97M-V": -1.79}, {"member": "α-cristobalite SiO₂(101) with 4.9 single silanols per nm²", "note": "Its own record lists a doubt.", "r²SCAN+rVV10": -1.9, "HSE06-D3(BJ)": -1.78, "rev-vdW-DF2": -1.85, "RPBE": -1.82, "ωB97M-V": -1.82}], "agreement": {"margin": 0.03, "all methods but RPBE": {"on_each_member's_sign": {"agree": 5, "disagree": 0}, "on_each_pair's_order": {"agree": 9, "disagree": 0, "too_close_to_tell": 1}}, "all methods": {"on_each_member's_sign": {"agree": 5, "disagree": 0}, "on_each_pair's_order": {"agree": 4, "disagree": 4, "too_close_to_tell": 2}}, "HSE06-D3(BJ) against r²SCAN+rVV10": {"on_each_member's_sign": {"agree": 5, "disagree": 0}, "on_each_pair's_order": {"agree": 10, "disagree": 0}, "mean_difference": 0.148, "mean_absolute_difference_as_percent_of_the_mean_size": 7.6, "mean_absolute_difference_in_changes_between_members_as_percent_of_their_mean_size": 20.0}, "rev-vdW-DF2 against r²SCAN+rVV10": {"on_each_member's_sign": {"agree": 5, "disagree": 0}, "on_each_pair's_order": {"agree": 10, "disagree": 0}, "mean_difference": 0.09, "mean_absolute_difference_as_percent_of_the_mean_size": 4.6, "mean_absolute_difference_in_changes_between_members_as_percent_of_their_mean_size": 28.9}, "ωB97M-V against r²SCAN+rVV10": {"on_each_member's_sign": {"agree": 5, "disagree": 0}, "on_each_pair's_order": {"agree": 9, "disagree": 0, "too_close_to_tell": 1}, "mean_difference": 0.064, "mean_absolute_difference_as_percent_of_the_mean_size": 3.3, "mean_absolute_difference_in_changes_between_members_as_percent_of_their_mean_size": 18.9}, "RPBE against r²SCAN+rVV10": {"on_each_member's_sign": {"agree": 5, "disagree": 0}, "on_each_pair's_order": {"agree": 5, "disagree": 4, "too_close_to_tell": 1}, "mean_difference": 0.252, "mean_absolute_difference_as_percent_of_the_mean_size": 13.0, "mean_absolute_difference_in_changes_between_members_as_percent_of_their_mean_size": 154.4}}}]}